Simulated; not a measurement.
{"formula": "YMg7Ag5", "space_group": "Imm2", "property": "orbital make-up of the electronic states", "method": {"name": "r²SCAN, with Löwdin's projections of the states", "program": "our DFT code", "known_error": "In our tests on 61 crystals, our DFT code and VASP agreed within 0.05 eV on a centre and 1 point on a share nine times in ten, but another choice of orbitals often changes a share by 10 to 60% of itself, and typically moves a centre by 0.1 eV, or by 0.3 for an early metal's d and 0.7 for a metal's p."}, "notes": ["Our DFT code projects the states on free atoms' orbitals, made orthogonal by Löwdin's method, and our own script averages over energy, so counts and shares are approximate.", "A shell's centre is the mean energy of the middle 80% of its filled states, over all its element's atoms, and its marks are the means around their 10% and 90% points. Its count includes its share of the bonds, so a formally empty shell has one too.", "Energies are from the Fermi level, and states are counted down to −12 eV, or −17 for Y 4d. A shell may have gaps between its marks, so its centre is a mean and needn't be a level. Weight in a distant band can pull a mark far out, and the centre too.", "Densities of states are of both spins, and are converged to about 5%, except beside narrow peaks and in dips. Those at the Fermi level are averaged over about 0.1 eV, so beside a steep edge they take in its tail.", "The d shell of Y is wide enough to take in part of the neighbours' states, so its weight in the filled states and at the Fermi level can be too high."], "caution": "Some of these results are doubtful; see the notes after them.", "structure": {"cell": {"a": 5.59, "b": 9.759, "c": 9.629}, "sites": [["Y", "2a", 0, 0, 0], ["Mg", "2a", 0, 0, 0.3362], ["Mg", "2a", 0, 0, 0.6503], ["Mg", "2b", 0, 0.5, 0.2733], ["Mg", "4d", 0, 0.2962, 0.4988], ["Mg", "4d", 0, 0.3452, 0.9831], ["Ag", "2b", 0, 0.5, 0.7084], ["Ag", "8e", 0.2481, 0.2542, 0.2433]], "relaxed_in": "r²SCAN", "starting_structure": "a calculated one from the Alexandria database"}, "values": {"filled_shells": {"Y 4d": {"electrons_per_atom": 2.5, "centre_eV": -1.37, "lower_mark_eV": -4.7, "upper_mark_eV": -0.1}, "Ag 4d": {"electrons_per_atom": 9.9, "centre_eV": -5.22, "lower_mark_eV": -6.1, "upper_mark_eV": -4.3}}, "states_at_the_fermi_level_per_eV_per_atom": 0.48, "mean_states_per_eV_per_atom_in_ranges_from_the_fermi_level": {"−1.5 to 0 eV": 0.4, "−0.3 to 0 eV": 0.46, "0 to 0.3 eV": 0.48, "0 to 1.5 eV": 0.37}, "shares_at_the_fermi_level_percent": {"Y 4d": 31, "Ag 4d": 3, "the rest": 66}, "states_at_the_fermi_level_per_eV_per_atom_of_its_element": {"Y 4d": 1.92, "Ag 4d": 0.041}}, "ground_state": {"method": "r²SCAN", "program": "our DFT code", "energy_above_hull_meV_per_atom": 36, "magnetic_order": "none"}, "notes_on_the_results": {"notes": ["Within 1.5 eV of the Fermi level the density of states, per eV and atom and averaged over about 0.1 eV, is highest (0.50) at +0.35 eV. Within 1.5 eV of the Fermi level it is lowest (0.26) at +0.80 eV.", "The rest of the states lies in shells that aren't named, such as most elements' outer s, or in no orbital, as between the atoms. At the Fermi level it is so large that the named shells are a poor description. Most metals' empty p shells aren't projected on, so their neighbours' counts and shares take in part of that weight."]}, "run_times": {"this_property": ["Our DFT code, r²SCAN single point with density of states (13 atoms, 8×8×8 k-mesh, 14×14×14 k-mesh for the density of states): 2.6 min on 16 vCPUs (Intel Xeon)."]}}